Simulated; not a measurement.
{"formula": "K2AuP", "space_group": "Cmcm", "property": "Bader charges", "method": {"name": "r²SCAN+rVV10, with Bader's analysis of the density", "program": "our DFT code", "known_error": "In our tests on over 100 crystals, our DFT code's and VASP's mean charges of an element differed by 0.01 e in the median, and by about 0.3 e at most, in perchlorates, where our DFT code's match a calculation with all the electrons."}, "notes": ["A Bader charge is not an oxidation state: in a salt it's usually smaller, and in an alloy it also counts how the atoms share the space.", "Our own script averages the atoms' charges, and gives any maximum of the density on a bond between two like atoms of a non-metal or metalloid to those atoms.", "The values leave out spin–orbit coupling.", "The remaining notes are on the crystal's structure and ground state.", "The gap in r²SCAN+rVV10 is typically 20 to 30% too narrow, by our tests."], "structure": {"cell": {"a": 9.68, "b": 7.396, "c": 6.086}, "sites": [["K", "8g", 0.1716, 0.3541, 0.25], ["Au", "4a", 0, 0, 0], ["P", "4c", 0, 0.7485, 0.25]], "relaxed_in": "r²SCAN+rVV10", "starting_structure": "a measured one from the Crystallography Open Database"}, "values": {"mean_charges_e": {"K": 0.76, "Au": -0.51, "P": -1.0}, "mean_basin_volumes_Å3": {"K": 21.8, "Au": 31.1, "P": 34.1}}, "ground_state": {"method": "r²SCAN+rVV10", "program": "our DFT code", "energy_above_hull_meV_per_atom": 0, "magnetic_order": "none"}, "run_times": {"this_property": ["Our DFT code, r²SCAN+rVV10 single point with Bader charges (8 atoms, 180 k-points): 12 s on 4 vCPUs (AMD EPYC)."]}}